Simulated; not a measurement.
{"formula": "NiNTe", "space_group": "P2_1/c", "property": "Bader charges", "method": {"name": "r²SCAN+rVV10, with Bader's analysis of the density", "program": "our DFT code", "known_error": "In our tests on over 100 crystals, our DFT code's and VASP's mean charges of an element differed by 0.01 e in the median, and by about 0.3 e at most, in perchlorates, where our DFT code's match a calculation with all the electrons."}, "notes": ["A Bader charge is not an oxidation state: in a salt it's usually smaller, and in an alloy it also counts how the atoms share the space.", "Our own script averages the atoms' charges, and gives any maximum of the density on a bond between two like atoms of a non-metal or metalloid to those atoms.", "Electrons between the atoms, as in an electride, count as an atom's unless the density has a maximum there.", "The values leave out spin–orbit coupling."], "caution": "The crystal's structure or ground state is in some doubt; see the notes after the results.", "values": {"mean_charges_e": {"Ni": 0.05, "N": -0.03, "Te": -0.01}, "mean_basin_volumes_Å3": {"Ni": 14.0, "N": 17.8, "Te": 33.8}}, "structure": {"cell": {"a": 8.329, "b": 6.236, "c": 5.189, "beta": 103.16}, "sites": [["Ni", "4e", 0.0025, 0.2059, 0.0001], ["N", "4e", 0.4977, 0.0723, 0.0591], ["Te", "4e", 0.168, 0.5022, 0.8724]], "relaxed_in": "r²SCAN+rVV10", "starting_structure": "a calculated one from the Alexandria database"}, "ground_state": {"method": "r²SCAN+rVV10", "program": "our DFT code", "energy_above_hull_meV_per_atom": 102, "magnetic_order": "none"}, "notes_on_the_results": {"notes": ["The remaining notes are on the crystal's structure and ground state.", "Started from a learned potential's guess instead, DFT relaxes the crystal into another form, with space group C2/m and 22.02 Å³ per atom, which is 24 meV per atom lower, and which the energy above the hull doesn't count."]}, "run_times": {"this_property": ["Our DFT code, r²SCAN+rVV10 single point with Bader charges (12 atoms, 324 k-points): 22 s on 16 vCPUs (Intel Xeon)."]}}